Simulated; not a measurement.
{"material": "Pd(111) on TiO₂(110) (brookite structure)", "family": "metal films on oxides and halides", "design": {"metal": "Pd(111)", "substrate": "brookite-TiO2(110)"}, "interface": "Pd(111) on TiO₂(110) (brookite structure)", "metal_structure": "fcc", "model": "A clean film on a clean face, at 0 K. It is strained to a common cell with at least six of its atoms to a layer, and never to a smaller one or a multiple of that, even where the two lattices match, so it usually meets the face at many different sites. The work of adhesion is the work to part them, or twice the metal's surface energy if that is less. The contact angle follows from it by the Young–Dupré equation.", "method": "r²SCAN+rVV10 with PAW at 450 eV, in the DFT code. The learned potential PET-MAD searched for the face's reconstruction and the film's placing, and DFT relaxed the lowest that it found, with the ceramic's lower half held and the film's outer layers rigid. There is no dipole correction. Each material's crystal and surface energy, and an insulator's band edges, were calculated once beforehand, and aren't among this design's timed runs.", "check_against_measurements": {"summary": "The work of adhesion was compared with published wetting, mostly read at second hand (Harding 1970, Ogino 1973, Li 1992, Gladkikh 2015, and others). Nearly all is of liquid drops, whose works were divided by 0.78, the median ratio of the liquids' measured tensions to the calculated surface energies. On 46 pairs, changes were 0.73 J/m² off, against 0.84 for predicting none, but changes of substrate alone were no better than predicting none, and Fe, Co and Ni on silica came out about 1 J/m² too low. So the least change is supported only for a change of metal. A single contact angle, fitted to all pairs, does better, at 0.60. Pairs that reacted in the laboratory were left out, though some are allowed here, such as Ti on MgO. The angle was not scored, and the height and the barrier are unchecked. Three pairs that were found later, on Y₂O₃ and BaTiO₃, were missed by 0.4 to 0.6 J/m², and leave those figures nearly as they are. Only 16 of the listed crystals were compared, so the rest are unchecked, as are films of Sb, Bi and compounds.", "properties": {"work of adhesion": {"bar": "missed, with an error in a change of 0.73 J/m² where at most 0.45 was allowed, and 73% of signs right where 80% were needed", "least_change_taken_as_resolved": "0.8 J/m²"}}, "failed": {"a work of adhesion's change between two substrates": "an error in a change of 0.68 J/m², against a bar of 0.45 and 0.60 for predicting no change"}}, "warnings": ["A barrier below about 1 eV may be no barrier at all, since r²SCAN's Fermi level stops near its own conduction edge, which lies up to 0.8 eV below HSE06's.", "There is no Hubbard U, and no spin unless the metal is a magnet, so electrons that pass to the oxide's cations are poorly described."], "work_of_adhesion_J_per_m2": 0.97, "work_to_part_J_per_m2": 0.97, "work_to_part_before_sides_relax_J_per_m2": 1.15, "work_to_part_by_PET_MAD_J_per_m2": 0.63, "given_back_as_sides_relax_J_per_m2": {"film": 0.01, "ceramic": 0.17}, "contact_angle_degrees": 119, "metal_surface_energy_J_per_m2": 1.89, "ceramic_surface_energy_mean_of_both_faces_J_per_m2": 1.28, "first_layer_above_highest_ceramic_atom_angstrom": 1.93, "first_layer_to_nearest_ceramic_atom": {"Pd–Ti": {"least_angstrom": 2.59, "mean_angstrom": 3.16, "film_atoms": 18, "film_atoms_near_the_least": 5, "near_means_within_angstrom": 0.35}, "Pd–O": {"least_angstrom": 2.15, "mean_angstrom": 2.57, "film_atoms": 18, "film_atoms_near_the_least": 7, "near_means_within_angstrom": 0.35}}, "in_the_top_angstrom_of_a_cell_of_the_bare_face": "7 O and 2 Ti", "area_angstrom2": 114.3, "film_principal_strains": [0.0168, -0.0474], "angle_as_laid_between_film_shortest_in_plane_bond_and_face_shortest_repeat_degrees": 0.0, "k_mesh": [5, 1, 1], "electron_barrier_with_HSE06_edges_eV": 0.81, "ceramic_HSE06_gap_on_its_mesh_eV": 3.87, "barrier_range_over_the_middle_atoms_eV": 1.4, "barrier_definition": "The bulk's HSE06 conduction edge, lined up on the electrostatic potential at the slab's middle atoms, less the slab's r²SCAN+rVV10 Fermi level. The range is the span of those atoms' line-ups. That span is between single sites of a thin, relaxed slab, and isn't the mean's error. In 173 test designs the innermost atoms alone moved the mean by at most about 0.25 eV.", "bulk_HSE06_and_r2SCAN_edges_seconds_on_16_CPUs": 169, "crystals": ["TiO₂ is indexed in Pbca, with a = 5.121 Å, b = 9.170 Å, c = 5.443 Å, as DFT relaxed it. It started from the Crystallography Open Database's entry 9009087, which PET-MAD relaxed first."], "structure_relaxed_by_PET_MAD": {"cell_angstrom": [[0.0, 5.443, 0.0], [-21.006, 0.0, 0.0], [0.0, 0.0, 27.69]], "elements": ["Ti", "Ti", "O", "O", "O", "O", "O", "O", "Ti", "Ti", "O", "O", "O", "O", "Ti", "Ti", "O", "O", "O", "O", "O", "O", "Ti", "Ti", "Ti", "Ti", "O", "O", "O", "O", "O", "O", "Ti", "Ti", "O", "O", "O", "O", "Ti", "Ti", "O", "O", "O", "O", "O", "O", "Ti", "Ti", "Ti", "Ti", "O", "O", "O", "O", "O", "O", "Ti", "Ti", "O", "O", "O", "O", "Ti", "Ti", "O", "O", "O", "O", "O", "O", "Ti", "Ti", "Ti", "Ti", "O", "O", "O", "O", "O", "O", "Ti", "Ti", "O", "O", "O", "O", "Ti", "Ti", "O", "O", "O", "O", "O", "O", "Ti", "Ti", "Pd", "Pd", "Pd", "Pd", "Pd", "Pd", "Pd", "Pd", "Pd", "Pd", "Pd", "Pd", "Pd", "Pd", "Pd", "Pd", "Pd", "Pd", "Pd", "Pd", "Pd", "Pd", "Pd", "Pd", "Pd", "Pd", "Pd", "Pd", "Pd", "Pd", "Pd", "Pd", "Pd", "Pd", "Pd", "Pd", "Pd", "Pd", "Pd", "Pd", "Pd", "Pd", "Pd", "Pd", "Pd", "Pd", "Pd", "Pd", "Pd", "Pd", "Pd", "Pd", "Pd", "Pd", "Pd", "Pd", "Pd", "Pd", "Pd", "Pd", "Pd", "Pd", "Pd", "Pd", "Pd", "Pd", "Pd", "Pd", "Pd", "Pd", "Pd", "Pd"], "positions_angstrom": [[-20.674, 2.935, 6.616], [-10.172, 2.935, 6.616], [-6.05, 1.974, 5.5], [-16.553, 1.974, 5.5], [-0.985, 3.722, 5.784], [-11.488, 3.722, 5.784], [-8.752, 4.314, 5.97], [-19.255, 4.314, 5.97], [-4.798, 0.796, 6.253], [-15.301, 0.796, 6.253], [-8.629, 1.864, 6.11], [-19.132, 1.864, 6.11], [-3.241, 5.202, 6.058], [-13.744, 5.202, 6.058], [-7.122, 3.183, 6.277], [-17.625, 3.183, 6.277], [-3.63, 2.246, 6.528], [-14.132, 2.246, 6.528], [-0.433, 0.994, 6.458], [-10.935, 0.994, 6.458], [-6.075, 4.71, 6.454], [-16.578, 4.71, 6.454], [-1.69, 5.083, 6.922], [-12.193, 5.083, 6.922], [-9.16, 0.308, 7.065], [-19.662, 0.308, 7.065], [-5.045, 0.899, 8.089], [-15.548, 0.899, 8.089], [-10.273, 4.433, 7.96], [-20.776, 4.433, 7.96], [-7.306, 3.223, 8.161], [-17.809, 3.223, 8.161], [-3.476, 2.324, 8.275], [-13.979, 2.324, 8.275], [-7.833, 0.509, 8.415], [-18.336, 0.509, 8.415], [-1.94, 3.429, 8.383], [-12.443, 3.429, 8.383], [-6.151, 4.905, 8.569], [-16.654, 4.905, 8.569], [-2.271, 0.665, 8.569], [-12.774, 0.665, 8.569], [-9.879, 2.006, 8.496], [-20.382, 2.006, 8.496], [-4.76, 3.627, 8.73], [-15.263, 3.627, 8.73], [-0.387, 3.238, 9.452], [-10.89, 3.238, 9.452], [-8.133, 2.206, 9.537], [-18.636, 2.206, 9.537], [-3.741, 1.857, 10.273], [-14.26, 1.838, 10.299], [-9.132, 3.431, 10.533], [-19.624, 3.45, 10.536], [-6.25, 4.765, 10.435], [-16.755, 4.792, 10.436], [-2.369, 0.559, 10.418], [-12.879, 0.522, 10.419], [-6.555, 2.025, 10.621], [-17.076, 2.032, 10.623], [-0.685, 4.92, 10.606], [-11.186, 4.917, 10.568], [-5.008, 3.144, 10.731], [-15.506, 3.15, 10.735], [-1.132, 2.192, 10.852], [-11.668, 2.17, 10.84], [-8.691, 0.994, 11.056], [-19.214, 1.001, 11.056], [-3.496, 4.601, 10.904], [-14.012, 4.567, 10.941], [-9.846, 5.098, 11.87], [-20.349, 5.122, 11.876], [-6.841, 0.36, 11.981], [-17.333, 0.376, 11.981], [-2.485, 0.814, 12.508], [-12.92, 0.681, 12.526], [-8.053, 4.447, 12.567], [-18.539, 4.481, 12.587], [-4.883, 3.271, 12.509], [-15.523, 3.336, 12.511], [-1.366, 2.237, 12.77], [-11.884, 2.179, 12.751], [-5.31, 0.378, 12.915], [-15.815, 0.443, 12.958], [-10.399, 3.585, 12.892], [-20.836, 3.593, 12.961], [-3.759, 4.75, 12.79], [-14.307, 4.728, 12.84], [-10.213, 1.088, 13.014], [-20.74, 1.094, 13.038], [-7.487, 1.73, 13.267], [-18.018, 1.758, 13.257], [-2.368, 3.626, 13.406], [-13.056, 3.383, 13.434], [-8.847, 2.505, 12.414], [-19.341, 2.536, 12.392], [-9.102, 8.309, 15.411], [-9.106, 5.578, 15.41], [-11.413, 4.072, 15.418], [-11.42, 6.775, 15.42], [-13.748, 5.26, 15.414], [-16.087, 3.708, 15.347], [-13.75, 7.972, 15.365], [-16.063, 6.421, 15.272], [-18.432, 4.904, 15.31], [-20.777, 3.418, 15.338], [-18.408, 7.634, 15.35], [-20.783, 6.132, 15.323], [-23.141, 4.58, 15.377], [-25.477, 3.102, 15.353], [-23.147, 7.301, 15.423], [-25.483, 5.84, 15.3], [-6.784, 4.365, 15.37], [-6.79, 7.102, 15.338], [-7.554, 8.465, 17.679], [-7.551, 5.74, 17.671], [-9.89, 4.234, 17.687], [-9.884, 6.956, 17.7], [-12.227, 5.442, 17.704], [-14.568, 3.934, 17.682], [-12.226, 8.16, 17.69], [-14.559, 6.668, 17.622], [-16.897, 5.124, 17.627], [-19.222, 3.592, 17.627], [-16.89, 7.838, 17.65], [-19.229, 6.315, 17.643], [-21.556, 4.824, 17.639], [-23.909, 3.274, 17.692], [-21.556, 7.542, 17.655], [-23.914, 5.988, 17.645], [-26.232, 4.507, 17.651], [-26.248, 7.226, 17.637], [-6.009, 3.184, 19.944], [-6.009, 5.906, 19.944], [-8.343, 4.394, 19.944], [-8.343, 7.116, 19.944], [-10.677, 5.604, 19.944], [-13.011, 4.092, 19.944], [-10.677, 8.326, 19.944], [-13.011, 6.813, 19.944], [-15.345, 5.301, 19.944], [-17.679, 3.789, 19.944], [-15.345, 8.023, 19.944], [-17.679, 6.511, 19.944], [-20.013, 4.999, 19.944], [-22.347, 3.487, 19.944], [-20.013, 7.721, 19.944], [-22.347, 6.209, 19.944], [-24.681, 4.697, 19.944], [-24.681, 7.418, 19.944], [-9.121, 8.426, 22.19], [-9.121, 5.705, 22.19], [-11.455, 4.192, 22.19], [-11.455, 6.914, 22.19], [-13.789, 5.402, 22.19], [-16.123, 3.89, 22.19], [-13.789, 8.124, 22.19], [-16.123, 6.612, 22.19], [-18.457, 5.1, 22.19], [-20.791, 3.588, 22.19], [-18.457, 7.821, 22.19], [-20.791, 6.309, 22.19], [-23.125, 4.797, 22.19], [-25.459, 3.285, 22.19], [-23.125, 7.519, 22.19], [-25.459, 6.007, 22.19], [-6.787, 4.495, 22.19], [-6.787, 7.217, 22.19]]}, "structure_relaxed_by_DFT": {"cell_angstrom": [[0.0, 5.443, 0.0], [-21.006, 0.0, 0.0], [0.0, 0.0, 27.69]], "elements": ["Ti", "Ti", "O", "O", "O", "O", "O", "O", "Ti", "Ti", "O", "O", "O", "O", "Ti", "Ti", "O", "O", "O", "O", "O", "O", "Ti", "Ti", "Ti", "Ti", "O", "O", "O", "O", "O", "O", "Ti", "Ti", "O", "O", "O", "O", "Ti", "Ti", "O", "O", "O", "O", "O", "O", "Ti", "Ti", "Ti", "Ti", "O", "O", "O", "O", "O", "O", "Ti", "Ti", "O", "O", "O", "O", "Ti", "Ti", "O", "O", "O", "O", "O", "O", "Ti", "Ti", "Ti", "Ti", "O", "O", "O", "O", "O", "O", "Ti", "Ti", "O", "O", "O", "O", "Ti", "Ti", "O", "O", "O", "O", "O", "O", "Ti", "Ti", "Pd", "Pd", "Pd", "Pd", "Pd", "Pd", "Pd", "Pd", "Pd", "Pd", "Pd", "Pd", "Pd", "Pd", "Pd", "Pd", "Pd", "Pd", "Pd", "Pd", "Pd", "Pd", "Pd", "Pd", "Pd", "Pd", "Pd", "Pd", "Pd", "Pd", "Pd", "Pd", "Pd", "Pd", "Pd", "Pd", "Pd", "Pd", "Pd", "Pd", "Pd", "Pd", "Pd", "Pd", "Pd", "Pd", "Pd", "Pd", "Pd", "Pd", "Pd", "Pd", "Pd", "Pd", "Pd", "Pd", "Pd", "Pd", "Pd", "Pd", "Pd", "Pd", "Pd", "Pd", "Pd", "Pd", "Pd", "Pd", "Pd", "Pd", "Pd", "Pd"], "positions_angstrom": [[-20.674, 2.935, 6.616], [-10.172, 2.935, 6.616], [-6.05, 1.974, 5.5], [-16.553, 1.974, 5.5], [-0.985, 3.722, 5.784], [-11.488, 3.722, 5.784], [-8.752, 4.314, 5.97], [-19.255, 4.314, 5.97], [-4.798, 0.796, 6.253], [-15.301, 0.796, 6.253], [-8.629, 1.864, 6.11], [-19.132, 1.864, 6.11], [-3.241, 5.202, 6.058], [-13.744, 5.202, 6.058], [-7.122, 3.183, 6.277], [-17.625, 3.183, 6.277], [-3.63, 2.246, 6.528], [-14.132, 2.246, 6.528], [-0.433, 0.994, 6.458], [-10.935, 0.994, 6.458], [-6.075, 4.71, 6.454], [-16.578, 4.71, 6.454], [-1.69, 5.083, 6.922], [-12.193, 5.083, 6.922], [-9.16, 0.308, 7.065], [-19.662, 0.308, 7.065], [-5.045, 0.899, 8.089], [-15.548, 0.899, 8.089], [-10.273, 4.433, 7.96], [-20.776, 4.433, 7.96], [-7.306, 3.223, 8.161], [-17.809, 3.223, 8.161], [-3.476, 2.324, 8.275], [-13.979, 2.324, 8.275], [-7.833, 0.509, 8.415], [-18.336, 0.509, 8.415], [-1.94, 3.429, 8.383], [-12.443, 3.429, 8.383], [-6.151, 4.905, 8.569], [-16.654, 4.905, 8.569], [-2.271, 0.665, 8.569], [-12.774, 0.665, 8.569], [-9.879, 2.006, 8.496], [-20.382, 2.006, 8.496], [-4.76, 3.627, 8.73], [-15.263, 3.627, 8.73], [-0.387, 3.238, 9.452], [-10.89, 3.238, 9.452], [-8.133, 2.206, 9.537], [-18.636, 2.206, 9.537], [-3.726, 1.872, 10.272], [-14.251, 1.852, 10.302], [-9.129, 3.449, 10.515], [-19.618, 3.473, 10.51], [-6.254, 4.779, 10.419], [-16.751, 4.819, 10.42], [-2.361, 0.555, 10.432], [-12.887, 0.519, 10.432], [-6.545, 2.05, 10.586], [-17.074, 2.068, 10.606], [-0.683, 4.932, 10.574], [-11.183, 4.93, 10.532], [-4.988, 3.152, 10.744], [-15.489, 3.175, 10.755], [-1.111, 2.202, 10.839], [-11.651, 2.181, 10.822], [-8.676, 1.014, 11.041], [-19.207, 1.026, 11.036], [-3.513, 4.612, 10.89], [-14.024, 4.574, 10.922], [-9.846, 5.113, 11.835], [-20.34, 5.136, 11.85], [-6.844, 0.378, 11.951], [-17.321, 0.402, 11.964], [-2.474, 0.814, 12.466], [-12.897, 0.666, 12.484], [-8.06, 4.461, 12.548], [-18.545, 4.497, 12.554], [-4.885, 3.283, 12.519], [-15.546, 3.373, 12.519], [-1.361, 2.238, 12.814], [-11.871, 2.185, 12.768], [-5.286, 0.426, 12.839], [-15.787, 0.496, 12.903], [-10.432, 3.61, 12.851], [-20.844, 3.61, 12.909], [-3.765, 4.78, 12.794], [-14.296, 4.765, 12.866], [-10.18, 1.097, 12.98], [-20.704, 1.104, 13.018], [-7.445, 1.754, 13.219], [-17.996, 1.788, 13.216], [-2.356, 3.65, 13.347], [-13.083, 3.364, 13.374], [-8.833, 2.545, 12.429], [-19.33, 2.567, 12.368], [-9.126, 8.287, 15.306], [-9.135, 5.548, 15.36], [-11.433, 4.059, 15.338], [-11.438, 6.772, 15.321], [-13.767, 5.258, 15.348], [-16.103, 3.698, 15.272], [-13.779, 7.956, 15.315], [-16.093, 6.404, 15.242], [-18.454, 4.868, 15.28], [-20.807, 3.363, 15.27], [-18.43, 7.598, 15.287], [-20.802, 6.082, 15.293], [-23.161, 4.563, 15.329], [-25.504, 3.083, 15.269], [-23.16, 7.274, 15.343], [-25.507, 5.817, 15.24], [-6.823, 4.328, 15.314], [-6.826, 7.063, 15.28], [-7.559, 8.459, 17.61], [-7.552, 5.738, 17.607], [-9.89, 4.226, 17.617], [-9.888, 6.953, 17.621], [-12.221, 5.441, 17.623], [-14.57, 3.928, 17.609], [-12.225, 8.162, 17.611], [-14.564, 6.664, 17.579], [-16.896, 5.129, 17.572], [-19.234, 3.594, 17.567], [-16.895, 7.844, 17.577], [-19.231, 6.322, 17.583], [-21.565, 4.819, 17.58], [-23.917, 3.274, 17.616], [-21.564, 7.542, 17.595], [-23.922, 5.986, 17.587], [-26.233, 4.504, 17.58], [-26.248, 7.225, 17.568], [-6.0, 3.199, 19.869], [-6.0, 5.921, 19.869], [-8.334, 4.409, 19.869], [-8.334, 7.13, 19.869], [-10.668, 5.618, 19.869], [-13.002, 4.106, 19.869], [-10.668, 8.34, 19.869], [-13.002, 6.828, 19.869], [-15.336, 5.316, 19.869], [-17.67, 3.804, 19.869], [-15.336, 8.038, 19.869], [-17.67, 6.526, 19.869], [-20.004, 5.014, 19.869], [-22.338, 3.502, 19.869], [-20.004, 7.735, 19.869], [-22.338, 6.223, 19.869], [-24.672, 4.711, 19.869], [-24.672, 7.433, 19.869], [-9.112, 8.441, 22.116], [-9.112, 5.719, 22.116], [-11.446, 4.207, 22.116], [-11.446, 6.929, 22.116], [-13.78, 5.417, 22.116], [-16.114, 3.905, 22.116], [-13.78, 8.138, 22.116], [-16.114, 6.626, 22.116], [-18.448, 5.114, 22.116], [-20.782, 3.602, 22.116], [-18.448, 7.836, 22.116], [-20.782, 6.324, 22.116], [-23.116, 4.812, 22.116], [-25.45, 3.3, 22.116], [-23.116, 7.534, 22.116], [-25.45, 6.022, 22.116], [-6.778, 4.51, 22.116], [-6.778, 7.231, 22.116]]}, "run_times": ["search of a film's placings with PET-MAD (168 atoms): 184 s on 16 vCPUs (AMD EPYC).", "r²SCAN+rVV10 relaxation of a slab, 5 runs (72 to 168 atoms): 40 to 606 s each on 16 vCPUs (AMD EPYC).", "r²SCAN+rVV10 levels of a slab (168 atoms): 128 s on 16 vCPUs (AMD EPYC)."]}